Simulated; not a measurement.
{"formula": "TiMnCo2Ir2Ga2", "space_group": "P-4m2", "property": "plasma frequency and Fermi velocity", "method": {"name": "r²SCAN", "program": "The DFT code and BoltzTraP2 26.3.1", "known_error": "In our tests on 28 metals, its plasma frequencies missed the measured ones by 13% in the median and were mostly too high, most of all in the magnets Fe and FeSn, at 1.7 and 2.6 times the measured."}, "notes": ["BoltzTraP2 interpolated the bands from 450 irreducible k-points. The sums over the Fermi surface are at 300 K, without spin–orbit coupling. The plasma frequency is Drude's, unscreened. All electrons are taken to have one mean free path λ, which isn't calculated. Correlations that make electrons heavier are left out.", "These are the figures of the magnetic order that is given, and can change much with that order.", "The remaining notes are on the crystal's structure and ground state.", "r²SCAN can give a metal moments that are too large, or that the real one lacks, and can choose the wrong order."], "values": {"plasma_frequency_eV": 2.58, "rms_fermi_velocity_1e5_m_per_s": 3.97, "resistivity_times_mean_free_path_1e-16_ohm_m2": 30.5, "lowest_plasma_frequency_eV": 2.03, "highest_plasma_frequency_eV": 2.81, "resistivity_times_mean_free_path_along_best_axis_1e-16_ohm_m2": 26.3, "resistivity_times_mean_free_path_along_worst_axis_1e-16_ohm_m2": 44.6, "spin_polarisation_of_current_percent": 60}, "structure": {"cell": {"a": 4.169, "c": 6.062}, "sites": [["Ti", "1a", 0, 0, 0], ["Mn", "1c", 0.5, 0.5, 0.5], ["Co", "2g", 0, 0.5, 0.2542], ["Ir", "2g", 0, 0.5, 0.7493], ["Ga", "1b", 0.5, 0.5, 0], ["Ga", "1d", 0, 0, 0.5]], "relaxed_in": "r²SCAN", "starting_structure": "a calculated one from the Open Quantum Materials Database"}, "ground_state": {"method": "r²SCAN", "program": "dft", "energy_above_hull_meV_per_atom": 0, "magnetic_order": "ferromagnetic"}, "notes_on_the_results": {"notes": ["The plasma frequency is 2.81 eV in the ab plane and 2.03 along c, with a root mean square of 2.58.", "The resistivity times λ is 26.3 × 10⁻¹⁶ Ω m² in the ab plane and 44.6 along c, with a harmonic mean of 30.5.", "The mean plasma frequency is 2.31 eV for the majority spin and 1.15 eV for the minority spin, which add in squares. In these sums the two spins have 0.16 and 0.06 states per eV and atom, with root-mean-square velocities of 4.15 and 3.40 × 10⁵ m/s. With one relaxation time, the current's spin polarisation is 60%, in favour of the majority spin."]}, "run_times": {"this_property": ["r²SCAN single point with band energies, 5 runs (8 atoms, 810 k-points, spin-polarised): from 14 s (bands at 75 k-points) to 33 s (bands at 320 k-points) on 16 vCPUs (AMD EPYC), summing to 2.1 min.", "BoltzTraP2, band interpolation and Boltzmann transport, 3 runs (8 atoms, 8 bands): from 5 s (75 irreducible k-points) to 6 s (450 irreducible k-points) on 4 vCPUs (AMD EPYC), summing to 16 s.", "Together these used 35 vCPU-minutes."]}}